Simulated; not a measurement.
{"formula": "EuV2O6", "space_group": "C2/m", "property": "magnetic ground state among collinear orders", "method": {"name": "r²SCAN", "program": "dft", "known_error": "On compounds whose moments are Eu's in our tests, it told rightly whether a magnet has a net moment or is an antiferromagnet in 40 of 65, gave a net moment to 25 of the 51 antiferromagnets, and gave moments to all 6 that have no magnetic order. Its competing phases and elements may have used any of our builds. Put on one zero, their energies agreed within 0.13 meV per atom in nine of ten, but about one magnetic run in fifty ended in another state."}, "notes": ["The moments are spins alone, and a site's is that within a sphere whose radius is about 0.4 of its atom's shortest bond.", "A label such as O1 counts that element's sites, in the structure's order.", "The polarisation is averaged over about 0.1 eV.", "r²SCAN can make the volume of a compound of divalent Eu 5% too small. It also binds trivalent Eu too weakly, by about 0.6 eV for each Eu atom beyond its usual error, in our test against measurement.", "r²SCAN can choose the wrong magnetic order in a metal."], "caution": "Some of these results are doubtful; see the notes after them.", "structure": {"cell": {"a": 10.431, "b": 3.718, "c": 7.048, "beta": 104.35}, "sites": [["Eu", "2a", 0, 0, 0], ["V", "4i", 0.2388, 0, 0.6668], ["O", "4i", 0.0972, 0, 0.7248], ["O", "4i", 0.2361, 0, 0.3898], ["O", "4i", 0.3655, 0, 0.8769]], "relaxed_in": "r²SCAN", "starting_structure": "a guess, made by putting other elements into another crystal's structure, and relaxing or resizing it with learned potentials"}, "values": {"magnetic_order": "ferromagnetic", "kind_of_order_is_decided_in_this_method": true, "net_moment_μB_per_formula_unit": 7.0, "magnetisation_T": 0.62, "site_moments_μB": {"Eu": 6.32, "V": 0.22, "O1": -0.04, "O3": -0.05}, "spin_polarisation_at_fermi_level_percent": 100, "whole_band_gap_of_the_insulating_spin_eV": 3.65, "list_of_orders": [{"order": "parallel spins", "energy_meV_per_magnetic_atom": 0}, {"order": "spins opposed in none of the Eu–Eu pairs at 3.72 Å, none at 5.54 Å and all at 7.05 Å", "energy_meV_per_magnetic_atom": 6.7}, {"order": "spins opposed in none of the Eu–Eu pairs at 3.72 Å, all at 5.54 Å and all at 7.05 Å", "energy_meV_per_magnetic_atom": 8.1}, {"order": "spins opposed in none of the Eu–Eu pairs at 3.72 Å, all at 5.54 Å and none at 7.05 Å", "energy_meV_per_magnetic_atom": 13.3}, {"order": "spins opposed in all of the Eu–Eu pairs at 3.72 Å, half at 5.54 Å and none at 7.05 Å", "energy_meV_per_magnetic_atom": 82}]}, "ground_state": {"method": "r²SCAN", "program": "dft", "energy_above_hull_meV_per_atom": 23}, "notes_on_the_results": {"notes": ["By their coarse meshes of k-points, the list's energies can be several meV off.", "Another structure of this formula, one built by analogy with a form of SrV₂O₆, in space group Pnma, lies 7 meV per atom below the crystal.", "Its Eu has a moment of about 6 μB, which marks it as trivalent, or nearly so. The real trivalent ion has no moment in its ground state, since its orbital moment, which is left out here, cancels its spin. r²SCAN also puts its one empty majority-spin 4f level at or just above the Fermi level, which closes any real gap or makes it far too narrow.", "This is the lowest state found from 16 collinear starts. The list's distances and energies, per Eu, are from rougher runs with fewer k-points, on the structure relaxed from parallel spins. With the full k-points, and relaxed only where that promised a gain, the best other state lies 6.7 meV per Eu higher. The list leaves out further states, from +45 up.", "It is a half-metal, with its gap in the minority spin. r²SCAN puts europium's filled 4f states too high, which often closes a gap, and then makes its magnetic order and spin polarisation unreliable. In that functional the crystal's electrons nearly fill whole bands, so the real one may well be a semiconductor."]}}